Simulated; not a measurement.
{"material": "amorphous SiO₂/largely crystalline HfO₂ with an oxide layer of Sn", "family": "dipole layers between amorphous silica and largely crystalline hafnia", "design": {"dopant": "Sn", "codopant": null, "share": 50}, "added_cations_1e14_per_cm2": {"Sn": 7.26}, "method": "Learned potentials made this structure. NEP89 quenched the two films, and PET-MAD relaxed them, and then, with every mass set to 25 u, melted the middle of the stack at 5000 K, held it at 3200 K for 4.5 ps, cooled it to 1400 K in 9 ps and then to 100 K, and relaxed it. r²SCAN at 500 eV (PAW, Γ point, dipole correction) then relaxed it for up to 12 steps, towards 0.12 eV/Å. Atoms tagged 0 stayed where the potentials put them, and those tagged 2 moved as one body. The undoped stacks' and crystalline oxides' values were calculated beforehand in the DFT code, with the same PAW files. A threshold shift is the vacuum step of a blank, which is the same stack with a layer of HfO₂, less this stack's.", "check_against_measurements": "This method missed its check: for six elements, differences between mean shifts were 0.32 V off, where 0.25 was allowed and predicting no change gives 0.44. That supports a large change's direction, and not its size. The other quantities are unchecked. No measured shift was compared for Sn.", "limits": "There is no silicon channel, gate metal or fixed charge, and the layer was put at the interface by hand. The potentials have no explicit long-range electrostatics. PET-MAD's energies favour large dipoles more than r²SCAN's do, so it probably exaggerates differences between layers. The slab's free faces can set its gap. The melt's height is fixed by an assumed volume for each oxide, which the added thickness mostly repeats.", "note": "This is one small glass. Its step scatters from glass to glass by 0.6 to 1.2 V, depending on the layer, so only the mean of many is a prediction. A state's shares are as the DFT code divides it among the atoms, and another division would give other shares.", "zero_of_the_shifts": "The blank only adds HfO₂ to HfO₂, which should shift nothing, yet its vacuum step lies 0.26 ± 0.05 V from that of the stack with no layer, for an unknown cause. So the zero of these shifts is unsure by about that much, and those from the blank were mostly more negative than the measured ones. This layer's mean shift is negative from the blank and positive from the stack with no layer, so the calculation doesn't show which way it moves a threshold.", "threshold_shift_of_all_cells_V": {"mean": -0.005, "standard_error": 0.066, "cells": 121, "mean_from_the_stack_with_no_layer": 0.246}, "r2SCAN": {"vacuum_step_hafnia_less_silica_eV": -0.249, "slab_gap_eV": 1.688, "highest_filled_state_shares": {"Si": 0.0, "O": 0.96, "Hf": 0.04, "Sn": 0.0}, "lowest_empty_state_shares": {"Si": 0.03, "O": 0.56, "Hf": 0.03, "Sn": 0.38}, "threshold_shift_V": -1.843, "largest_force_left_eV_per_angstrom": 0.111, "dopants": {"Sn": {"effective_coordination_number": 5.06, "oxygen_bond_angstrom": 2.04, "share_of_its_oxygens_on_Si": 0.43, "share_of_its_oxygens_on_Hf": 0.63}}, "Si_O_Si_bridges": 39, "oxygens_on_one_Si": 18, "O_O_bonds": 0}, "structure_from_the_learned_potentials": {"cell_angstrom": [10.5, 10.5, 29.0], "elements": "Si O Si Si Si O O O O Si O O Si O O O O O Si O O Si O O Si Si O Si O Si O O O O Si O O Si O Si O O O Si Si O Si Si Si O Si O O O Si O O O O O O O O Si O O O O O Si O O O Hf Hf Hf Hf Hf Hf O Hf O Hf O O O O O Hf Hf O O O O Hf O O O Hf O O O O O Hf O O O O Hf Hf Hf Hf O O O O O O O O Hf O Hf O O O Hf O O O O Hf O O O O Hf O Hf O O Hf O Sn O O O Sn O O O O Sn O Sn O O O Sn O O Sn O Sn Sn O O", "tags": "111101100011101111100011001001100010010001111001001111000110010000110111121221211111212122211222211112121211212212112211112112211122112222221222111111111111111111111111", "positions_angstrom": [[0.382, 7.956, 11.043], [8.352, 0.075, 12.223], [6.373, 8.001, 11.627], [2.646, 7.874, 9.177], [8.864, 7.868, 6.186], [10.09, 2.067, 11.548], [1.808, 7.386, 10.51], [5.533, 2.681, 6.523], [7.373, 4.471, 5.883], [2.384, 2.802, 8.739], [1.885, 5.744, 13.989], [9.353, 4.16, 10.2], [4.916, 5.44, 11.502], [10.433, 10.126, 8.414], [3.315, 9.357, 9.304], [8.688, 1.093, 9.638], [9.646, 7.82, 9.996], [3.176, 1.589, 9.496], [8.188, 7.534, 9.282], [9.747, 3.645, 5.234], [7.304, 3.575, 8.328], [9.928, 2.061, 5.615], [5.076, 7.05, 11.466], [10.165, 8.942, 15.419], [4.35, 5.27, 8.643], [6.373, 3.944, 7.034], [0.723, 9.454, 11.547], [0.784, 9.171, 7.402], [3.167, 4.187, 8.524], [2.233, 4.56, 12.914], [0.923, 4.278, 11.974], [6.188, 0.344, 5.505], [8.029, 0.079, 7.35], [1.421, 7.861, 8.088], [0.148, 3.405, 10.852], [2.064, 2.247, 7.276], [4.922, 0.519, 7.857], [5.051, 6.116, 16.976], [10.311, 8.581, 6.265], [8.949, 4.845, 6.016], [3.718, 6.763, 8.723], [10.398, 7.067, 12.381], [5.884, 9.216, 12.562], [8.496, 4.572, 8.877], [4.152, 0.295, 9.269], [1.906, 10.106, 6.719], [2.13, 1.106, 6.142], [8.692, 1.34, 11.234], [5.07, 1.144, 6.357], [5.334, 5.141, 7.375], [1.382, 10.09, 12.907], [1.753, 8.84, 13.922], [5.294, 0.295, 10.368], [7.848, 5.953, 9.44], [7.746, 10.481, 5.744], [3.649, 1.097, 5.559], [9.071, 6.394, 5.511], [5.158, 4.914, 9.993], [6.038, 4.851, 12.478], [9.815, 1.931, 7.244], [0.899, 1.515, 5.144], [6.215, 5.501, 17.881], [9.45, 4.824, 7.573], [9.256, 0.728, 8.182], [8.181, 7.773, 7.671], [7.981, 8.925, 5.304], [3.423, 5.007, 11.935], [1.661, 7.169, 16.117], [8.751, 1.072, 5.027], [4.628, 8.967, 17.371], [7.044, 8.312, 10.144], [1.071, 3.083, 9.599], [1.768, 6.421, 20.244], [7.031, 9.173, 23.544], [6.751, 3.291, 13.444], [8.781, 6.589, 22.445], [5.279, 1.337, 22.442], [3.296, 10.286, 19.859], [5.279, 6.587, 22.446], [7.165, 4.007, 15.171], [4.315, 2.406, 17.92], [0.688, 4.154, 16.007], [0.095, 7.596, 19.75], [5.067, 1.971, 13.051], [1.778, 10.468, 23.913], [8.086, 0.607, 17.995], [0.034, 5.18, 21.966], [7.523, 3.781, 19.882], [0.03, 9.176, 23.545], [1.779, 6.587, 22.449], [0.027, 10.43, 21.96], [10.438, 2.197, 18.538], [1.454, 9.213, 19.792], [3.528, 10.425, 21.958], [0.03, 3.924, 23.546], [7.031, 2.45, 22.154], [1.778, 2.774, 23.97], [6.411, 2.426, 17.637], [7.144, 5.624, 19.685], [2.655, 3.386, 13.945], [7.879, 9.873, 15.766], [8.781, 8.025, 23.972], [1.821, 1.193, 20.42], [5.279, 10.466, 23.915], [8.933, 9.075, 17.505], [0.031, 7.706, 22.154], [8.721, 3.975, 13.07], [9.364, 9.31, 19.653], [8.778, 10.466, 23.919], [3.56, 5.509, 19.814], [8.781, 1.338, 22.444], [3.53, 9.173, 23.543], [9.111, 4.106, 15.615], [1.78, 8.027, 23.973], [3.554, 5.983, 17.797], [4.016, 3.671, 19.404], [7.032, 10.423, 21.959], [3.529, 7.7, 22.157], [4.735, 1.738, 15.776], [2.787, 3.355, 16.959], [5.302, 6.326, 20.33], [7.108, 10.266, 19.696], [0.03, 2.458, 22.152], [0.138, 0.412, 19.694], [8.82, 4.188, 17.486], [7.031, 7.7, 22.155], [8.777, 5.216, 23.916], [0.972, 2.27, 16.8], [1.921, 0.943, 15.564], [8.839, 6.577, 20.296], [5.28, 2.774, 23.969], [3.526, 5.173, 21.963], [2.516, 5.229, 16.04], [9.439, 6.058, 14.682], [7.028, 5.174, 21.961], [3.529, 2.451, 22.155], [5.278, 5.215, 23.919], [3.529, 3.922, 23.546], [8.782, 2.774, 23.972], [1.777, 1.339, 22.441], [3.499, 9.349, 16.275], [5.28, 8.025, 23.969], [7.03, 3.922, 23.544], [1.78, 5.217, 23.925], [0.547, 7.271, 14.454], [9.642, 2.049, 15.653], [8.674, 1.212, 20.3], [7.317, 2.205, 11.59], [6.127, 0.569, 12.089], [2.736, 0.463, 12.762], [7.558, 7.325, 12.511], [4.491, 5.377, 15.631], [0.325, 10.328, 17.531], [8.359, 2.596, 18.607], [7.285, 1.372, 14.324], [8.742, 5.875, 12.789], [10.051, 7.483, 17.886], [5.289, 0.643, 20.148], [3.063, 0.952, 18.237], [9.07, 0.343, 14.455], [5.379, 7.679, 16.729], [5.587, 10.276, 17.535], [1.578, 9.431, 16.178], [7.283, 8.621, 18.608], [6.596, 0.933, 16.274], [3.43, 1.578, 14.275], [4.048, 8.714, 18.855], [0.253, 0.531, 13.551]]}, "structure_after_r2SCAN": {"cell_angstrom": [10.5, 10.5, 29.0], "elements": "Si O Si Si Si O O O O Si O O Si O O O O O Si O O Si O O Si Si O Si O Si O O O O Si O O Si O Si O O O Si Si O Si Si Si O Si O O O Si O O O O O O O O Si O O O O O Si O O O Hf Hf Hf Hf Hf Hf O Hf O Hf O O O O O Hf Hf O O O O Hf O O O Hf O O O O O Hf O O O O Hf Hf Hf Hf O O O O O O O O Hf O Hf O O O Hf O O O O Hf O O O O Hf O Hf O O Hf O Sn O O O Sn O O O O Sn O Sn O O O Sn O O Sn O Sn Sn O O", "tags": "111101100011101111100011001001100010010001111001001111000110010000110111121221211111212122211222211112121211212212112211112112211122112222221222111111111111111111111111", "positions_angstrom": [[0.366, 7.925, 11.006], [8.333, 0.037, 12.154], [6.362, 7.994, 11.606], [2.648, 7.876, 9.175], [8.864, 7.868, 6.186], [10.062, 2.06, 11.526], [1.808, 7.371, 10.496], [5.533, 2.681, 6.523], [7.373, 4.471, 5.883], [2.384, 2.802, 8.739], [1.832, 5.736, 13.938], [9.345, 4.168, 10.192], [4.89, 5.454, 11.488], [10.433, 10.126, 8.414], [3.305, 9.363, 9.294], [8.674, 1.118, 9.612], [9.646, 7.796, 9.946], [3.186, 1.597, 9.496], [8.174, 7.53, 9.275], [9.747, 3.645, 5.234], [7.304, 3.575, 8.328], [9.928, 2.061, 5.615], [5.054, 7.06, 11.423], [10.079, 8.923, 15.327], [4.35, 5.27, 8.643], [6.373, 3.944, 7.034], [0.682, 9.43, 11.487], [0.784, 9.171, 7.402], [3.167, 4.187, 8.524], [2.206, 4.56, 12.875], [0.898, 4.269, 11.94], [6.188, 0.344, 5.505], [8.029, 0.079, 7.35], [1.421, 7.861, 8.088], [0.13, 3.387, 10.829], [2.064, 2.247, 7.276], [4.922, 0.519, 7.857], [4.969, 6.095, 16.889], [10.311, 8.581, 6.265], [8.949, 4.845, 6.016], [3.718, 6.763, 8.723], [10.368, 7.019, 12.319], [5.878, 9.191, 12.563], [8.488, 4.577, 8.872], [4.156, 0.295, 9.276], [1.906, 10.106, 6.719], [2.13, 1.106, 6.142], [8.666, 1.33, 11.209], [5.07, 1.144, 6.357], [5.334, 5.141, 7.375], [1.327, 10.057, 12.858], [1.68, 8.8, 13.861], [5.293, 0.268, 10.379], [7.827, 5.95, 9.435], [7.746, 10.481, 5.744], [3.649, 1.097, 5.559], [9.071, 6.394, 5.511], [5.157, 4.908, 9.989], [5.996, 4.866, 12.48], [9.815, 1.931, 7.244], [0.899, 1.515, 5.144], [6.14, 5.505, 17.798], [9.45, 4.824, 7.573], [9.256, 0.728, 8.182], [8.181, 7.773, 7.671], [7.981, 8.925, 5.304], [3.393, 5.018, 11.898], [1.573, 7.135, 16.069], [8.751, 1.072, 5.027], [4.538, 8.952, 17.244], [7.033, 8.32, 10.125], [1.054, 3.065, 9.577], [1.665, 6.441, 20.137], [6.92, 9.206, 23.445], [6.671, 3.261, 13.397], [8.67, 6.622, 22.346], [5.167, 1.37, 22.343], [3.177, 10.277, 19.764], [5.167, 6.619, 22.347], [7.117, 3.849, 15.147], [4.246, 2.367, 17.875], [0.631, 4.074, 15.901], [-0.005, 7.601, 19.669], [4.98, 1.958, 12.972], [1.666, 10.501, 23.814], [7.996, 0.601, 17.899], [-0.078, 5.213, 21.866], [7.466, 3.812, 19.78], [-0.081, 9.208, 23.445], [1.667, 6.62, 22.35], [-0.085, 10.462, 21.861], [10.346, 2.192, 18.455], [1.348, 9.23, 19.691], [3.416, 10.457, 21.859], [-0.082, 3.956, 23.447], [6.919, 2.483, 22.055], [1.666, 2.806, 23.871], [6.336, 2.419, 17.558], [7.037, 5.648, 19.627], [2.629, 3.389, 13.903], [7.788, 9.854, 15.688], [8.669, 8.057, 23.872], [1.724, 1.21, 20.317], [5.167, 10.498, 23.816], [8.816, 9.07, 17.442], [-0.081, 7.739, 22.055], [8.663, 3.942, 13.043], [9.261, 9.327, 19.554], [8.666, 10.499, 23.82], [3.452, 5.502, 19.74], [8.669, 1.371, 22.345], [3.418, 9.206, 23.444], [9.074, 4.07, 15.532], [1.668, 8.06, 23.874], [3.474, 5.958, 17.707], [3.934, 3.668, 19.313], [6.92, 10.456, 21.86], [3.417, 7.732, 22.058], [4.67, 1.723, 15.698], [2.719, 3.301, 16.887], [5.174, 6.348, 20.228], [7.007, 10.277, 19.623], [-0.082, 2.49, 22.052], [0.039, 0.427, 19.625], [8.772, 4.172, 17.391], [6.919, 7.733, 22.056], [8.665, 5.248, 23.817], [0.918, 2.194, 16.739], [1.853, 0.902, 15.47], [8.724, 6.609, 20.198], [5.168, 2.806, 23.87], [3.414, 5.205, 21.864], [2.449, 5.169, 15.978], [9.37, 6.031, 14.602], [6.916, 5.207, 21.862], [3.417, 2.483, 22.056], [5.166, 5.248, 23.819], [3.417, 3.955, 23.447], [8.67, 2.807, 23.873], [1.665, 1.372, 22.342], [3.424, 9.313, 16.121], [5.168, 8.057, 23.87], [6.918, 3.954, 23.445], [1.668, 5.249, 23.826], [0.479, 7.243, 14.405], [9.558, 1.989, 15.563], [8.555, 1.232, 20.198], [7.292, 2.189, 11.558], [6.123, 0.549, 12.112], [2.68, 0.428, 12.711], [7.553, 7.289, 12.455], [4.422, 5.33, 15.55], [0.25, 10.362, 17.422], [8.28, 2.604, 18.525], [7.183, 1.276, 14.184], [8.717, 5.825, 12.706], [9.971, 7.508, 17.8], [5.178, 0.679, 20.006], [2.946, 0.933, 18.132], [9.016, 0.292, 14.404], [5.29, 7.656, 16.622], [5.491, 10.261, 17.399], [1.502, 9.393, 16.127], [7.175, 8.624, 18.539], [6.53, 0.933, 16.195], [3.361, 1.558, 14.212], [3.93, 8.722, 18.721], [0.182, 0.493, 13.478]]}, "run_times": ["melt and quench of 2 cells with the learned potential PET-MAD, 64 runs (168 atoms): 2,210 to 6,397 s each on 4 vCPUs (AMD EPYC, Intel Xeon).", "r²SCAN relaxation, 126 runs (168 atoms): 108 to 1,826 s each on 16 vCPUs (AMD EPYC, Intel Xeon).", "HSE06 single point, 4 runs (168 atoms): 455 to 894 s each on 16 vCPUs (AMD EPYC, Intel Xeon)."]}